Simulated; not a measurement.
{"about": "The threshold displacement energy is the least kinetic energy that one atom of a crystal has to be given for a defect to be left behind. It decides which ions and electrons damage the crystal in plasma etching, ion implantation and electron microscopy, and it depends strongly on the direction of the kick.", "case": "P, bonded to 4 In, in InP (zinc blende structure), kicked in one direction (random direction 1, along [−0.2 −1 −0.57], 29° from pointing at a bonded neighbour)", "series": ["Displacing P, bonded to 4 In, in InP (zinc blende structure), as the kick's direction (indexed in cubic axes) changes", "Displacing an atom X, bonded to 4 A, in crystals AX of the zinc blende structure, with the kick's direction fixed (random direction 1, along [−0.2 −1 −0.57], 29° from pointing at a bonded neighbour), as the crystal changes"], "method": "Born–Oppenheimer molecular dynamics in r²SCAN, in VASP (plane waves to 300 eV, the PAW files In_d_GW, P, one mean-value k-point, no spin, and Gaussian smearing of 0.1 eV), in a cell of 144 atoms at the lattice constants of r²SCAN. One atom of the relaxed crystal is given the kick, and our own velocity Verlet integrator moves the atoms on VASP's forces. Friction on the half of the atoms that lie farthest from the kick stands in for the rest of the crystal. A trajectory ends once every atom is back on a site of its own element, though not necessarily its first one, or once the damage has stopped changing. What is left is then relaxed, and counts as damage if an atom is still out of place and the cell lies over 0.5 eV above the perfect one. The kick is raised in strides of 20%, or more while no atom gets far, and the first stride that leaves damage is halved. Where an atom first went over 1.8 bonds and came back, at under two thirds of the threshold, the kicks 9.5% on either side are tried too. In this direction the damage was watched three times as long as in others, since that of one kick had healed, or seemed to change, after the usual time.", "limits": "The nuclei are classical and start at rest, with no thermal or zero-point motion, which would blur the threshold. The electrons stay in their lowest state without spin, so excited states and doping play no part. The cell as a whole is neutral, though a vacancy and an interstitial in it can take opposite charges. Damage counts as lasting if it's still there at the end, however small the barrier to its healing, so much of it may not survive at room temperature. A stronger kick doesn't always leave more damage, and a narrow window of damage can be missed between the kicks that were tried, or below them.", "tests_of_the_method": "The cell's size, the friction and the rules for ending a trajectory were tested without DFT, on 180 thresholds in eight classical models of Si, diamond, SiC, GaN, CdTe, quartz and MgO, against longer runs in cells of about 4,000 atoms with no friction, and with the damage relaxed in both. Of the thresholds for any damage, 60% were the same and 86% within 20%, but 8% differed by over a factor of 1.5, and those for a vacancy and an interstitial did about as well. In the same models a search in steps of 9.5% found a lower window of damage in a tenth of the cases, a median 30% lower. The PAW files' errors at short range are from two free atoms' energy in r²SCAN, in VASP at 400 eV, less that with all electrons, in PySCF. Of 24 relaxed vacancy–interstitial pairs that were drawn at random (in Al2O3, AlN, GaAs, Ge, MgO, Si3N4, SiC, SiGe, SiO2), and run for 0.5 ps at about 250 K, 24 lasted. ", "lab_check": "In tetrahedral semiconductors this method passed its check against measurements. It sets r²SCAN's least threshold for a vacancy and an interstitial, over 10 to 16 directions, against one study's least threshold for each atom, as measured by irradiation with electrons: Si in Si, 10.4 against 12.9 eV (−19%, Loferski and Rappaport, Phys. Rev. 111, 432 (1958)); Ge in Ge, 9.52 against 14.5 eV (−34%, Loferski and Rappaport, Phys. Rev. 111, 432 (1958)); C in diamond, 31.1 against 35 eV (−11%, Phys. Rev. B 14, 3690 (1976)); C in SiC (3C), 18 against 21 eV (−14%, Limoge, C. R. Physique 9, 370 (2008)); As in GaAs, 10.4 against 10 eV (+4%, Barry et al., IEEE Trans. Nucl. Sci. 37, 1726 (1990)); P in InP, 10.4 against 8 eV (+30%, Massarani and Bourgoin, Phys. Rev. B 34, 2470 (1986)); Ga in GaN, 23.7 against 19 eV (+25%, IEEE Trans. Nucl. Sci. (2002)). The median error is 19%, against a pass mark of 25%. Of the 13 pairs whose measured values differ by a factor of 1.5 or more, 11 are in the right order, against a mark of 80%, and the error in their log ratios is 32% of those ratios' size, against a mark of 50%. Our rule for an empty site was changed after InP's first results had been seen. That is 7 of the 14 atoms that were planned, and the rest were left out for their cost and their little use in chips. Indium in InP wasn't among them, as its two measurements disagree (3 to 4 eV, and 6.7), but our 10.4 eV is at least 55% over both, and with 6.7 the pairs' order would just miss its mark. Our damage may be among any element and has to last only a picosecond or less, whereas a measurement is put down to one element, and sees only defects that last far longer.", "crystal_in_r²SCAN": {"name": "InP (zinc blende structure)", "axes_in_which_directions_are_indexed_Å": {"a": [5.902, 0.0, 0.0], "b": [0.0, 5.902, 0.0], "c": [0.0, 0.0, 5.902]}, "volume_per_atom_Å³": 25.7, "masses_Da": {"In": 114.82, "P": 30.97}, "shortest_distance_between_the_supercell's_images_Å": 17.2, "the_struck_atom's_bonds_Å": {"In": [2.56, 2.56, 2.56, 2.56]}, "the_struck_atom's_Bader_charge": -0.93, "mean_Bader_charges": {"In": 0.93, "P": -0.93}}, "direction": {"name": "random direction 1, along [−0.2 −1 −0.57], 29° from pointing at a bonded neighbour", "unit_vector": [-0.171, -0.856, -0.489], "atoms_near_its_line": [{"element": "In", "ahead_Å": 0.29, "aside_Å": 2.54}, {"element": "In", "ahead_Å": 2.24, "aside_Å": 1.24}, {"element": "P", "ahead_Å": 3.97, "aside_Å": 1.3}, {"element": "In", "ahead_Å": 4.26, "aside_Å": 2.42}]}, "threshold_displacement_energy_in_r²SCAN": {"for_any_lasting_damage": {"eV": 19.7, "between_eV": [18.8, 20.6]}, "for_a_vacancy_and_an_interstitial": {"eV": 19.7, "between_eV": [18.8, 20.6]}, "about": "Each is the middle of the two kicks that it lies between. The second needs an empty site: one that is left over when as many sites as possible are each given an atom of their own, within 0.8 of their shortest bond, or 0.65 for an atom of another element that has a nearer site. The second is usually sought up to three times the first, or 153 eV. The first also counts switched bonds and swapped atoms, if they cost over 0.5 eV. Either counts damage among any of the crystal's elements, and not only the struck one."}, "kicks_tried_in_r²SCAN": [{"kick_eV": 6.91, "outcome": "no damage: the crystal healed", "farthest_move_of_the_struck_atom_Å": 1.8, "most_kinetic_energy_of_another_atom_eV": 1.6, "fs": 469, "steps": 125, "drift_in_energy_as_percent_of_the_kick": 2.4}, {"kick_eV": 8.29, "outcome": "no damage: the crystal healed", "farthest_move_of_the_struck_atom_Å": 1.95, "most_kinetic_energy_of_another_atom_eV": 1.9, "fs": 438, "steps": 115, "drift_in_energy_as_percent_of_the_kick": 2.8}, {"kick_eV": 9.95, "outcome": "no damage: the crystal healed", "farthest_move_of_the_struck_atom_Å": 2.52, "most_kinetic_energy_of_another_atom_eV": 2.3, "fs": 508, "steps": 115, "drift_in_energy_as_percent_of_the_kick": 4.6}, {"kick_eV": 11.9, "outcome": "no damage: the crystal healed", "farthest_move_of_the_struck_atom_Å": 2.96, "most_kinetic_energy_of_another_atom_eV": 2.6, "fs": 373, "steps": 97, "drift_in_energy_as_percent_of_the_kick": 2.1}, {"kick_eV": 14.3, "outcome": "no damage: the crystal healed", "farthest_move_of_the_struck_atom_Å": 4.2, "most_kinetic_energy_of_another_atom_eV": 3.1, "fs": 1273, "steps": 279, "drift_in_energy_as_percent_of_the_kick": 3.4}, {"kick_eV": 17.2, "outcome": "no damage: the crystal healed", "farthest_move_of_the_struck_atom_Å": 4.01, "most_kinetic_energy_of_another_atom_eV": 3.7, "fs": 724, "steps": 189, "drift_in_energy_as_percent_of_the_kick": 2.3}, {"kick_eV": 18.8, "outcome": "no damage: the crystal healed", "farthest_move_of_the_struck_atom_Å": 4.49, "most_kinetic_energy_of_another_atom_eV": 4.5, "fs": 1553, "steps": 332, "drift_in_energy_as_percent_of_the_kick": -1.1}, {"kick_eV": 20.6, "outcome": "damage (empty sites: 1 P; atoms between sites or sharing one: 1 In and 1 P)", "farthest_move_of_the_struck_atom_Å": 4.73, "most_kinetic_energy_of_another_atom_eV": 5.3, "stored_energy_eV": 5.51, "fs": 2069, "steps": 433, "drift_in_energy_as_percent_of_the_kick": -1.5}], "course_of_the_weakest_damaging_kick_in_r²SCAN": {"kick_eV": 20.6, "columns": ["fs", "the struck atom's distance from its site, Å", "its kinetic energy, eV", "the cell's potential energy, eV"], "rows": [[4.0, 0.45, 19.35, 1.24], [5.02, 0.56, 18.54, 2.04], [8.27, 0.89, 14.52, 5.95], [12.07, 1.21, 9.68, 10.01], [17.93, 1.58, 10.62, 6.51], [26.01, 2.08, 10.84, 5.62], [39.1, 2.94, 6.75, 9.58], [58.03, 3.3, 0.95, 9.67], [87.58, 3.27, 0.8, 11.88], [130.57, 3.86, 1.21, 13.63], [196.75, 3.82, 0.03, 16.63], [290.66, 4.22, 0.06, 14.7], [435.5, 4.45, 0.4, 12.06], [654.64, 4.22, 0.01, 11.94], [978.13, 3.94, 0.28, 9.41], [1463.36, 3.87, 0.09, 8.1]], "highest_potential_energy": {"eV": 16.89, "as_percent_of_the_kick": 82, "fs": 207.2, "the_struck_atom's_distance_from_its_site_Å": 3.83}, "most_kinetic_energy_of_another_atom": {"element": "P", "eV": 5.34, "fs": 52.1}, "closest_approaches_Å": {"In–In": 2.61, "In–P": 1.73, "P–P": 1.74}, "error_of_the_PAW_files_for_two_free_atoms_that_close_as_percent_of_the_kick": {"In–P": -0.3, "P–P": -0.5}}, "what_it_leaves_in_r²SCAN": {"kick_eV": 20.6, "the_struck_atom_ends": "on another site of its own element, 3.5 Å from its start", "empty_sites": [{"element": "P", "from_the_struck_atom's_site_Å": 0.0}], "atoms_out_of_place": 2, "those_atoms": [{"atom": "another P (number 103)", "moved_Å": 1.9, "nearest_site": "In", "from_that_site_Å": 1.63, "from_the_nearest_empty_site_or_its_periodic_image_Å": 5.58, "shares_that_site_with_number": 100, "neighbours_Å": [["P", 2.23], ["P", 2.27], ["In", 2.44], ["In", 2.96]]}, {"atom": "another In (number 100)", "moved_Å": 0.86, "nearest_site": "In", "from_that_site_Å": 0.86, "from_the_nearest_empty_site_or_its_periodic_image_Å": 7.07, "shares_that_site_with_number": 103, "neighbours_Å": [["P", 2.44], ["P", 2.44], ["P", 2.46]]}], "atoms_that_took_a_like_atom's_site": 1, "stored_energy_eV": 5.51, "stored_as_percent_of_the_kick": 27}, "energies_by_method": {"about": "Single points in VASP, without spin, on the r²SCAN structures from the kick of 20.6 eV, each less the perfect cell's energy in the same method. They show how far the methods agree on the energies behind the threshold, and aren't thresholds themselves.", "potential_energy_of_its_highest_frame": {"r²SCAN": {"eV": 16.89}, "PBEsol": {"eV": 14.9, "percent_over_r²SCAN": -11.8}, "RPBE": {"eV": 15.62, "percent_over_r²SCAN": -7.5}, "HSE06": {"eV": 17.49, "percent_over_r²SCAN": 3.6}, "with_other_settings": {"r²SCAN on four k-points": {"eV": 16.85, "percent_over_r²SCAN": -0.2}}, "the_methods_agree_on_its_sign": true}, "energy_stored_in_the_relaxed_damage": {"r²SCAN": {"eV": 5.51}, "PBEsol": {"eV": 4.84, "percent_over_r²SCAN": -12.2}, "RPBE": {"eV": 4.83, "percent_over_r²SCAN": -12.4}, "HSE06": {"eV": 5.68, "percent_over_r²SCAN": 2.9}, "with_other_settings": {"r²SCAN on four k-points": {"eV": 5.5, "percent_over_r²SCAN": -0.2}}, "the_methods_agree_on_its_sign": true}, "spin": "In r²SCAN, a start from parallel moments on the atoms around the damage finds no lower state with spin."}, "projectiles_from_r²SCAN's_threshold_for_any_damage": {"about": "The least energy with which each could hand a free atom of this element 19.7 eV, in one head-on collision. These aren't a real ion's thresholds: it loses energy on its way in and pushes on several atoms at once, but in a compound can hand on more by way of another element's atom.", "ions_eV": {"H": 161.0, "He": 48.6, "B": 25.7, "F": 20.9, "Ar": 20.0, "As": 23.8, "Xe": 31.9}, "electron_keV": 227.0}, "structures": {"about": "Lengths are in Å, positions are Cartesian, and atoms are counted from 0.", "primitive_cell": {"symbols": ["In", "P"], "cell": [[0.0, 2.951, 2.951], [2.951, 0.0, 2.951], [2.951, 2.951, 0.0]], "positions": [[5.9021, 2.951, 2.951], [1.4755, 1.4755, 1.4755]]}, "struck_atom_of_the_primitive_cell": 1, "supercell_in_primitive_vectors": [[-5, 2, 2], [-2, 5, -1], [2, 1, -5]], "struck_atom_of_the_supercell": {"number": 1, "starts_at": [16.231, -10.329, -1.476]}, "supercell_after_the_kick_of_20.6_eV": {"symbols": ["In", "P", "In", "P", "In", "P", "In", "P", "In", "P", "In", "P", "In", "P", "In", "P", "In", "P", "In", "P", "In", "P", "In", "P", "In", "P", "In", "P", "In", "P", "In", "P", "In", "P", "In", "P", "In", "P", "In", "P", "In", "P", "In", "P", "In", "P", "In", "P", "In", "P", "In", "P", "In", "P", "In", "P", "In", "P", "In", "P", "In", "P", "In", "P", "In", "P", "In", "P", "In", "P", "In", "P", "In", "P", "In", "P", "In", "P", "In", "P", "In", "P", "In", "P", "In", "P", "In", "P", "In", "P", "In", "P", "In", "P", "In", "P", "In", "P", "In", "P", "In", "P", "In", "P", "In", "P", "In", "P", "In", "P", "In", "P", "In", "P", "In", "P", "In", "P", "In", "P", "In", "P", "In", "P", "In", "P", "In", "P", "In", "P", "In", "P", "In", "P", "In", "P", "In", "P", "In", "P", "In", "P", "In", "P"], "cell": [[11.8041, -8.8531, -8.8531], [11.8041, -8.8531, 8.8531], [-11.8041, -8.8531, 8.8531]], "positions": [[20.57, -8.8, -0.03], [18.88, -12.69, -1.4], [20.55, -11.67, 3.0], [16.23, -13.21, 1.49], [20.68, -14.77, 5.91], [16.26, -16.23, 4.4], [23.61, -11.82, 5.89], [19.2, -13.27, 4.45], [20.68, -17.74, 8.86], [16.22, -19.17, 7.38], [14.69, -5.97, -2.99], [10.32, -7.42, -4.43], [15.04, -9.14, 0.13], [10.36, -10.33, -1.48], [17.66, -5.98, -0.05], [13.46, -7.56, -1.4], [14.72, -11.83, 3.01], [10.37, -13.27, 1.42], [17.72, -8.75, 3.03], [13.27, -10.34, 1.54], [14.78, -14.77, 5.9], [10.31, -16.22, 4.39], [17.72, -11.77, 5.91], [13.26, -13.33, 4.46], [20.71, -8.79, 5.95], [16.23, -10.31, 4.43], [14.79, -17.67, 8.87], [10.31, -19.07, 7.35], [17.76, -14.79, 8.83], [13.3, -16.22, 7.39], [20.73, -11.84, 8.82], [16.29, -13.31, 7.36], [14.74, -20.67, 11.81], [10.15, -21.89, 10.2], [11.9, -6.03, -0.01], [7.41, -7.42, -1.49], [8.86, -11.86, 2.9], [4.4, -13.28, 1.46], [11.79, -8.85, 2.98], [7.37, -10.31, 1.51], [14.71, -5.9, 2.99], [10.33, -7.4, 1.49], [8.71, -14.89, 5.89], [4.39, -16.23, 4.36], [11.74, -11.9, 5.91], [7.36, -13.31, 4.4], [14.73, -8.87, 5.9], [10.33, -10.42, 4.39], [17.68, -5.88, 5.95], [13.22, -7.36, 4.48], [11.79, -14.77, 8.86], [7.14, -16.43, 7.27], [14.81, -11.88, 8.85], [10.24, -13.39, 7.36], [17.71, -8.87, 8.84], [13.33, -10.48, 7.33], [11.79, -17.66, 11.83], [7.31, -19.07, 10.37], [14.8, -14.74, 11.83], [10.3, -16.23, 10.32], [5.92, -8.82, 3.01], [1.51, -10.26, 1.52], [8.86, -5.9, 2.96], [4.47, -7.36, 1.49], [11.78, -2.95, 2.96], [7.43, -4.45, 1.42], [5.87, -11.85, 5.89], [1.39, -13.32, 4.34], [8.81, -9.0, 5.82], [4.42, -10.33, 4.43], [11.73, -5.85, 5.96], [7.39, -7.32, 4.51], [8.82, -11.88, 8.85], [4.37, -13.33, 7.34], [11.91, -9.07, 8.86], [7.35, -10.39, 7.38], [14.73, -5.88, 8.82], [10.5, -7.72, 7.26], [8.86, -14.75, 11.82], [4.41, -16.2, 10.4], [11.84, -11.84, 11.82], [7.34, -13.35, 10.31], [14.7, -8.8, 11.74], [10.33, -10.41, 10.33], [11.95, -14.62, 14.79], [7.4, -16.17, 13.36], [5.94, -2.98, 2.86], [1.49, -4.46, 1.48], [8.86, 0.05, 2.86], [4.4, -1.48, 1.45], [2.98, -8.83, 5.91], [-1.47, -10.3, 4.45], [5.96, -5.78, 6.03], [1.5, -7.35, 4.45], [8.8, -2.74, 5.79], [4.5, -4.4, 4.42], [2.91, -11.86, 8.84], [-1.4, -13.35, 7.38], [5.82, -8.96, 8.84], [1.49, -10.34, 7.35], [8.88, -6.77, 8.86], [4.46, -7.34, 7.41], [11.84, -2.78, 8.83], [9.09, -4.42, 8.21], [5.88, -11.87, 11.79], [1.44, -13.3, 10.34], [8.88, -9.01, 11.9], [4.37, -10.4, 10.34], [11.66, -5.92, 11.69], [7.26, -7.6, 10.48], [8.87, -11.83, 14.79], [4.39, -13.28, 13.31], [11.87, -8.86, 14.77], [7.34, -10.43, 13.31], [8.88, -14.74, 17.68], [4.4, -16.24, 16.24], [5.89, 2.94, 2.92], [1.4, 1.49, 1.39], [3.36, -2.55, 5.81], [-1.45, -4.43, 4.45], [5.51, -0.35, 5.8], [1.5, -1.46, 4.38], [0.04, -8.84, 8.83], [-4.37, -10.32, 7.38], [2.97, -5.8, 8.83], [-1.37, -7.3, 7.37], [5.37, -2.36, 8.97], [1.71, -4.19, 7.28], [2.95, -8.83, 11.78], [-1.45, -10.32, 10.29], [5.9, -5.83, 11.8], [1.5, -7.34, 10.29], [2.93, -11.77, 14.75], [-1.54, -13.24, 13.31], [5.9, -8.87, 14.74], [1.46, -10.3, 13.26], [5.89, -11.78, 17.73], [1.43, -13.23, 16.25], [0.09, -2.94, 8.82], [-4.44, -4.41, 7.41], [0.0, -5.9, 11.78], [-4.43, -7.35, 10.27], [0.01, -8.79, 14.73], [-4.48, -10.24, 13.12]]}}, "run_times": ["r²SCAN relaxation of the crystal's own cell in VASP (2 atoms): 157 s on 16 vCPUs (AMD EPYC).", "r²SCAN relaxation in VASP (144 atoms): 1,391 s on 32 vCPUs (AMD EPYC).", "a leg of a r²SCAN trajectory in VASP, 34 runs (144 atoms): 2,189 to 7,717 s each on 32 vCPUs (AMD EPYC, Intel Xeon).", "r²SCAN relaxation after a trajectory, in VASP (144 atoms): 2,257 s on 32 vCPUs (AMD EPYC).", "single points in VASP (r²SCAN, PBEsol, RPBE), 3 runs (144 atoms): 616 to 1,194 s each on 32 vCPUs (AMD EPYC, Intel Xeon).", "single point in VASP (r²SCAN), 4 runs (144 atoms): 1,005 to 2,200 s each on 32 vCPUs (AMD EPYC, Intel Xeon).", "single points in VASP (r²SCAN, HSE06), 3 runs (144 atoms): 10,684 to 15,046 s each on 32 vCPUs (AMD EPYC, Intel Xeon).", "r²SCAN single point in VASP, with Bader's charges by critic2 (144 atoms): 715 s on 32 vCPUs (AMD EPYC)."]}